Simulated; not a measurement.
{"material": "amorphous Si₅₀H₃₈C₁₂ at 1.749 g/cm³", "family": "covalent amorphous films", "design": {"base": "Si", "second": "H", "second_percent": 38, "third": "C", "third_percent": 12, "fourth": null, "fourth_percent": 0, "packing": 81}, "nominal_atomic_percent": {"C": 12.0, "H": 38.0, "Si": 50.0}, "method": "Learned potentials (NEPs) cooled 6 melts of about 137 atoms (starting temperature 2800 to 3300 K) at 6.4 to 29 K/ps, at the design's density. Of several coolings of each, the amorphous one of lowest energy was annealed by the learned potential PET-MAD. The amorphous ones were 6 from NEP89. r²SCAN+rVV10 then relaxed each glass's atoms at 0 K. Springs hindered gas molecules from forming while it was hot, and where there is Si they also hinder any O from bonding to C or H. The density is an input. So fast a quench leaves far more dangling bonds than a real film has, and the composition may really crystallise or unmix. VASP then calculated the cells in r²SCAN+rVV10 at one k-point, without spin. A cell counts as relaxed if no force is over 0.15 eV/Å. A learned potential proposes how the ions follow a strain or a field, and directions in which it slides are pinned. That can leave one cell's modulus a fifth too high. The moduli are Voigt's averages, an upper bound. Neighbours are counted within 0.4 Å of the sum of their covalent radii but not across four-membered rings, and their means are over the atoms other than hydrogen. The mean bond length averages each kind of bond's median, and leaves out bonds to hydrogen. The formation energy is from the elements' crystals and molecules, whose runs had their own cutoff and k-meshes, with no correction. The electrons' responses are plain r²SCAN's. The spectrum is of independent electrons on a finer mesh, with the empty bands raised by HSE06's shift. The index is at 633 nm, from ε∞ in a finite field, with that spectrum's dispersion. A defect's absorption can pull a cell's index below √ε∞.", "check_against_measurements": {"summary": "Against measurements on deposited films, at their measured densities, this method's mean error, and its root-mean-square error in a change, were: Young's modulus 15% high and 31% (9 cases, and 4 with no value); index 31% high and 76% (10 cases, and 7 with no value); dielectric constant κ 4% low and 23% (13 cases, and 1 with no value). Over amorphous materials of all sorts, they were 1% high and 2% for 50 bond lengths, and 1% high and 13% for 53 coordination numbers. The index did no better than predicting no change. No formation energy or thermal conductivity was compared.", "properties": {"Young's modulus": {"bar": "missed, with an error in a change of 31%, against a bar of 22% and 143% for predicting no change", "least_change_taken_as_resolved": "37%"}, "dielectric constant κ": {"bar": "missed, with an error in a change of 23%, against a bar of 15% and 40% for predicting no change", "least_change_taken_as_resolved": "27%"}, "mean bond length": {"bar": "missed, with an error in a change of 2.7% among films, against a bar of 2% and 22% for predicting no change", "least_change_taken_as_resolved": "4%"}, "mean coordination number": {"bar": "missed, with an error in a change of 13% (15% among films), against a bar of 10% and 69% for predicting no change", "least_change_taken_as_resolved": "17%"}}, "failed": {"refractive index": "an error in a change of 76%, against a bar of 3.5% and 18% for predicting no change"}}, "caution": "Some of these results are doubtful; see the notes after them.", "density_g_per_cm3": {"mean": 1.749, "standard_error": 0.0, "cells": 4}, "youngs_modulus_gpa": {"mean": 52.724, "standard_error": 1.074, "cells": 4}, "mean_coordination": {"mean": 3.959, "standard_error": 0.018, "cells": 4}, "mean_bond_length_angstrom": {"mean": 2.298, "standard_error": 0.003, "cells": 4}, "formation_energy_ev_per_atom": {"mean": 0.112, "standard_error": 0.005, "cells": 4}, "pressure_gpa": {"mean": -0.891, "standard_error": 0.322, "cells": 4}, "reuss_lower_bound_on_youngs_modulus_gpa": 45.868, "neighbours": {"C": {"C": {"number": 0.576, "median_distance_angstrom": 1.524}, "H": {"number": 2.545, "median_distance_angstrom": 1.094}, "Si": {"number": 0.818, "median_distance_angstrom": 1.895}}, "H": {"C": {"number": 0.808, "median_distance_angstrom": 1.094}, "Si": {"number": 0.192, "median_distance_angstrom": 1.494}}, "Si": {"C": {"number": 0.197, "median_distance_angstrom": 1.895}, "H": {"number": 0.146, "median_distance_angstrom": 1.494}, "Si": {"number": 3.62, "median_distance_angstrom": 2.371}}}, "notes_on_the_results": {"known_limit": "A later test found that the cells of amorphous Si₅₀H₃₈C₁₂ at 1.749 g/cm³ (a packing of 81) have partly unmixed. On average, Si is 93% of the atoms in a cell's richer half and 20% in the other, where a random mix would give about 57% and 43%. The means over the cells may therefore depend on their size, and needn't be a uniform film's. ", "remarks": ["At this density 2 of the 6 melts ended with a large hole, or with no network that runs through the cell in all three directions, and are left out.", "Cell 2 gave no response to a field. Its gap in r²SCAN is under 0.25 eV, which is too narrow for a finite field.", "Cell 3 gave no response to a field. Its ε∞ was very uneven or far too large, as a level in the gap can make it, and is left out.", "The cells together hold free molecules, which a real film might lose: 1 C2H6, 1 C3H8, 13 CH4.", "HSE06's highest filled and lowest empty levels at Γ, which may be a defect's, lie 0.39, 0.64, 0.73 eV apart in the cells. It puts the six levels on each side of the gap 0.35 eV further apart, on average, than r²SCAN does."]}, "run_times": ["melt and quenches on learned NEPs in LAMMPS, and an anneal on PET-MAD-S 1.6, 6 runs (136 to 138 atoms): 4,383 to 6,605 s each on 4 vCPUs (AMD EPYC, Intel Xeon).", "r²SCAN+rVV10 relaxation in VASP, 4 runs (136 to 138 atoms): 490 to 1,018 s each on 16 vCPUs (AMD EPYC).", "r²SCAN response to a field in VASP, with no result: 166 s on 16 vCPUs (AMD EPYC).", "r²SCAN+rVV10 elastic constants in VASP, 4 runs (136 to 138 atoms): 862 to 1,173 s each on 16 vCPUs (AMD EPYC, Intel Xeon).", "HSE06 levels in VASP, 3 runs (136 to 138 atoms): 111 to 164 s each on 16 vCPUs (AMD EPYC).", "r²SCAN optical spectrum in VASP, 3 runs (136 to 138 atoms): 745 to 926 s each on 16 vCPUs (AMD EPYC).", "r²SCAN response to a field in VASP, 2 runs (136 to 138 atoms): 2,534 to 2,634 s each on 16 vCPUs (AMD EPYC).", "r²SCAN+rVV10 force constants in VASP, 2 runs (136 to 138 atoms): 581 to 1,079 s each on 16 vCPUs (AMD EPYC, Intel Xeon)."]}